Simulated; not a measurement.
{"formula": "Sr2Au2BiSb", "space_group": "P-6m2", "property": "plasma frequency and Fermi velocity", "method": {"name": "r²SCAN+rVV10", "program": "The DFT code and BoltzTraP2 26.3.1", "known_error": "In our tests on 28 metals, its plasma frequencies missed the measured ones by 13% in the median and were mostly too high, most of all in the magnets Fe and FeSn, at 1.7 and 2.6 times the measured."}, "notes": ["The sums over the Fermi surface are at 300 K, without spin–orbit coupling. The plasma frequency is Drude's, unscreened. All electrons are taken to have one mean free path λ, which isn't calculated. Correlations that make electrons heavier are left out."], "caution": "Some of these results are doubtful; see the notes after them.", "structure": {"cell": {"a": 4.769, "c": 8.685}, "sites": [["Sr", "2g", 0, 0, 0.2457], ["Au", "1c", "1/3", "2/3", 0], ["Au", "1f", "2/3", "1/3", 0.5], ["Bi", "1d", "1/3", "2/3", 0.5], ["Sb", "1e", "2/3", "1/3", 0]], "relaxed_in": "r²SCAN+rVV10", "starting_structure": "a calculated one from the Open Quantum Materials Database"}, "values": {"plasma_frequency_eV": 1.32, "rms_fermi_velocity_1e5_m_per_s": 7.33, "resistivity_times_mean_free_path_1e-16_ohm_m2": 225, "lowest_plasma_frequency_eV": 0.47, "highest_plasma_frequency_eV": 1.58, "resistivity_times_mean_free_path_along_best_axis_1e-16_ohm_m2": 162, "resistivity_times_mean_free_path_along_worst_axis_1e-16_ohm_m2": null}, "ground_state": {"method": "r²SCAN+rVV10", "program": "dft", "energy_above_hull_meV_per_atom": 6, "magnetic_order": "none"}, "notes_on_the_results": {"notes": ["The plasma frequency is 1.58 eV in the ab plane and 0.47 along c, with a root mean square of 1.32. On their own k-mesh, these sums have 0.035 states per eV and atom at the Fermi level.", "The resistivity times λ is 162 × 10⁻¹⁶ Ω m² in the ab plane and 1000 along c, with a harmonic mean of 225. A product of over 999 isn't given as a value, since it is only rough, and the k-mesh's noise can make it far too low.", "These figures aren't quite converged: between the two densest k-meshes that were used, the lowest, the middle and the highest plasma frequency differ by 0.01, 0.07 and 0.07 eV, and their root mean square by 4%.", "A check of the slopes at some points suggests that the interpolation makes the plasma frequency about 6% too low.", "In this method it has few carriers, whose number rests on a slight overlap of the bands, so these figures are only rough.", "The remaining notes are on the crystal's structure and ground state.", "The ground state's bands, in r²SCAN+rVV10, touch or overlap only slightly, and that functional can close a real gap."]}, "run_times": {"this_property": ["r²SCAN+rVV10 single point with band energies, 2 runs (6 atoms, 196 k-points): 16 s (bands at 56 k-points) and 18 s (bands at 120 k-points) on 4 vCPUs (AMD EPYC).", "r²SCAN+rVV10 single point with band energies, 18 runs (6 atoms, 196 k-points): from 10 s (bands at 240 k-points) to 39 s (bands at 1,955 k-points) on 16 vCPUs (AMD EPYC), summing to 7.0 min.", "BoltzTraP2, band interpolation and Boltzmann transport, 5 runs (6 atoms, 5 bands): from 4 s (56 irreducible k-points) to 23 s (1,540 irreducible k-points) on 4 vCPUs (AMD EPYC), summing to 46 s.", "BoltzTraP2, band interpolation and Boltzmann transport, 2 runs (6 atoms, 5 bands): 1.9 min (4,336 irreducible k-points) and 15 min (11,726 irreducible k-points) on 32 vCPUs.", "Together these used 11 vCPU-hours."]}}